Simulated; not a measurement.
{"series": "Ir(C2H4)2(Cp)* → Ir(C2H4)(Cp)* + C2H4* (Cp is cyclopentadienyl, C5H5) on Ir(211)", "what_changes": "the layer that covers the face", "about": "These values are gathered from the members' own records, and the series may have further members that aren't given here. A pair of members is compared in the methods that have both. The methods disagree on it if two put it in opposite orders, each by more than any stated margin, and it's otherwise too close to tell if one is within that margin. Signs are counted likewise. A percentage is null where the mean size is within the margin. Agreement between methods doesn't show that they're right.", "quantities": [{"quantity": "the top above the free molecule, in eV", "methods_and_checks": ["Plane-wave PAW DFT. rev-vdW-DF2 made the structures and vibrations, from starts that learned potentials proposed, and r²SCAN+rVV10, optB88-vdW and RPBE are single points on those structures. optB88-vdW is close kin to rev-vdW-DF2, so their agreement shows little. RPBE has no dispersion, so it binds large fragments too weakly, to the slab and to each other. A star marks what is adsorbed. Energies are electronic, with no zero-point energy unless they say so. PET-MAD ran with D3 dispersion. A covered cell keeps its whole layer, and no barrier to getting through that is counted. Against 15 barriers of small molecules on Ru, Rh, Ir and NiAl, derived from measurements (three are those of functionals that match molecular beams, one of them RPBE), the mean absolute error was 0.41 eV (46% of the mean size) in rev-vdW-DF2, 0.50 (55%) in r²SCAN+rVV10, 0.35 (39%) in optB88-vdW and 0.16 (18%) in RPBE. On average rev-vdW-DF2 put the 7 from the gas 0.56 eV (77%) too low, the 5 splittings on the surface 0.29 eV (31%) too low and the 3 recombinations 0.28 eV (22%) too high. In rev-vdW-DF2, 29 differences between them of over 0.2 eV (0.87 on average) were 58% off, and 86% had the right sign. So rev-vdW-DF2 missed our pass mark (0.2 eV and 25%, with differences under 50% off and 85% right in sign). RPBE met it. Trends between faces are barely tested. No measured case had a halogen, a precursor or a large ligand, or was on Mo or a silicide. That check is of clean faces. Among spectators only two values were checked, water's binding among O on Ru and CO's barrier to burning among O on Rh (with 0.44 of a layer, against the measured 0.5), and the mean absolute error was 0.18 eV (20% of the mean size) in rev-vdW-DF2, 0.33 (37%) in r²SCAN+rVV10, 0.18 (21%) in optB88-vdW and 0.27 (30%) in RPBE. These are too few for a pass."], "members": [{"member": "none", "note": "On the lowest proposed path DFT couldn't converge this step's saddle, so the barrier is only an estimate, which may be too high or too low.", "rev-vdW-DF2": -4.63, "r²SCAN+rVV10": -5.36, "optB88-vdW": -4.41, "RPBE": -2.04}, {"member": "(Cp)*, 3 in the cell, or 1.6 a nm² (Cp is cyclopentadienyl, C5H5)", "note": "Its own record lists doubts.", "rev-vdW-DF2": -2.53, "r²SCAN+rVV10": -3.18, "optB88-vdW": -2.25, "RPBE": 1.26}, {"member": "CO*, 8 in the cell, or 4.4 a nm²", "note": "Its own record lists doubts.", "rev-vdW-DF2": -2.73, "r²SCAN+rVV10": -3.33, "optB88-vdW": -2.63, "RPBE": 0.8}, {"member": "H*, 10 in the cell, or 5.5 a nm²", "note": "Its own record lists doubts.", "r²SCAN+rVV10": -3.4, "optB88-vdW": -2.49, "RPBE": 0.12}, {"member": "CO*, 14 in the cell, or 7.7 a nm²", "note": "Its own record lists doubts.", "rev-vdW-DF2": -1.66, "r²SCAN+rVV10": -2.25, "optB88-vdW": -1.73, "RPBE": 2.01}, {"member": "NH*, 14 in the cell, or 7.7 a nm²", "note": "The reactants are still whole on both sides of this saddle, so it only changes how they're bound. Its own record lists doubts.", "rev-vdW-DF2": -0.57, "r²SCAN+rVV10": -1.04, "optB88-vdW": -0.61, "RPBE": 2.67}, {"member": "O*, 14 in the cell, or 7.7 a nm²", "note": "Its own record lists doubts.", "rev-vdW-DF2": -1.07, "r²SCAN+rVV10": -1.45, "optB88-vdW": -1.4, "RPBE": 0.57}]}]}